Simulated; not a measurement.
{"property": "how strain changes a hop's barrier", "host": "zircon-type HfSiO4", "formula": "HfSiO4", "defect": "an interstitial Zr", "symbol": "Zr_i", "method": "Plane-wave PAW DFT, in a supercell of 180 sites with one k-point away from Γ, Gaussian smearing of 0.01 eV and no symmetry, at 0 K and without vibrations, dispersion or spin–orbit coupling. The starts are the lowest form and the highest saddle of the lowest path for long-range travel that a search with elastic bands had found in r²SCAN, without strain and with an older build. r²SCAN relaxed the atoms to 0.005 eV/Å without strain, and to 0.01 at each strain of the series. The saddle, to twice those forces, came from a minimum-mode search that tested its curvature and order once but not its ends, and was mostly followed by relaxations across that mode and our own Newton steps along it. HSE06 and PBEsol each moved the atoms again, without strain. Each method has its own lattice and elastic constants, and its cutoff's middle is 570 eV in r²SCAN, 510 eV in HSE06 and 510 eV in PBEsol. Each relaxed cell was searched for lower electronic states. A strained one starts from the unstrained structure and magnetic order, so another form may come lower under strain. Dipoles come from the stress less the perfect supercell's, averaged over the defect's own symmetry. Charged formation energies have Kumagai and Oba's correction, with r²SCAN's static permittivity and its slope in the strain. Their dipoles take the band edge's own slope, in place of the program's estimated offset. A barrier is a plain difference of energies.", "known_error": "This kind missed its check against measurements. The main methods missed five measured migration volumes, all small, by 93% of their mean size on average. Only one was in a host with a gap, germanium, where r²SCAN has the right sign but over twice the size. No saddle's anisotropy was checked. A migration volume can depend on the supercell's size, mostly in oxides and Ge. In r²SCAN a larger supercell changed 13 of 77 migration volumes by over 10% and 0.5 Å³, with a median of 19% among those. Ten of them were among the 32 in oxides, and two among the five in Ge.", "definitions": "Strain and stress are positive in tension. The conventional cell's a lies along x and its b in the plane of x and y, and tensors are listed as xx, yy, zz, yz, xz and xy. The elastic dipole is minus the formation energy's slope in the strain, with the atoms' chemical potentials fixed. The relaxation volume is that energy's slope in the pressure, where 1 Å³ is 6.24 meV/GPa. It's the crystal's change of volume at a fixed number of sites. An atom's listed neighbours are only its nearest, and may leave out bonds that are over about a tenth longer. A charged defect's values depend on where its electrons go, and have the Fermi level tied to the valence band's top unless they name the conduction band. Where a strain splits either edge, dipoles and slopes take its mean. The barrier is the saddle's energy over the lowest form's, which needn't lie beside it, and leaves out the defect's formation. The migration dipole is the saddle's less the mean over the lowest form's orientations, and a positive migration volume means that pressure raises the barrier. Under biaxial strain the crystal is a film on the named plane with a free face, and under uniaxial stress a bar along the named direction with free sides, both by linear elasticity. Slopes are for the printed orientation under each equivalent plane or direction. The series takes at each sign the one that lowers the energy most, as if the defect could turn, and does so for the form and the saddle separately, so it gives the easiest copy of this hop, which needn't be enough for long-range travel. The barrier's slopes hold only while a strain splits the lowest form's orientations by less than kT.", "notes": ["This charge needn't be the stable one at a given Fermi level.", "Without strain, one such path runs only along one line, or any equivalent one, and the search found none as low that spreads further.", "In r²SCAN the search for lower electronic states lowered the saddle by 0.04 eV, and the values are for that lower state."], "host_crystal": {"space_group": "I4_1/amd", "a_b_c_Å": {"r²SCAN": [6.581, 6.581, 5.971], "HSE06": [6.591, 6.591, 5.958], "PBEsol": [6.582, 6.582, 5.965]}, "volume_per_atom_Å3": {"r²SCAN": 10.78, "HSE06": 10.78, "PBEsol": 10.77}, "bulk_modulus_GPa": {"r²SCAN": 235, "HSE06": 231, "PBEsol": 226}, "elastic_constants_in_r²SCAN_GPa": {"C11": 448, "C12": 69, "C13": 156, "C33": 501, "C44": 117, "C66": 53}, "band_gap_eV": {"r²SCAN": 5.99, "HSE06": 7.24, "PBEsol": 5.37}, "gap_under_pressure_meV_per_GPa": {"r²SCAN": 24.8, "HSE06": 24.6, "PBEsol": 22.8}}, "lowest_form": {"charge": 2, "net_spin_μB": 0, "structure_in_r²SCAN": {"point_group_within_0.1_Å": "1", "in_words": "One Zr lies between the sites, with 4 O at 2.11 to 2.16 Å, 3 O at 2.34 to 2.48 Å, 2 Si at 2.63 to 2.75 Å, 1 Hf at 2.68 Å and 2 Hf at 2.90 to 2.96 Å. The host's other largest moves are O by 0.49 Å, O by 0.47 Å, Hf by 0.34 Å and O by 0.32 Å.", "nearest_atoms_Å": ["Zr 0.00 0.00 0.00", "O -0.41 2.05 0.29", "O 1.92 -0.57 -0.65", "O -1.71 -0.58 -1.17", "O -0.40 -1.99 0.74", "O 1.66 0.42 1.60", "O -1.37 0.29 1.92", "O 0.52 1.45 -1.95", "Si -1.76 -1.95 -0.22", "Hf 1.96 1.83 -0.19", "Si -1.68 1.77 1.28", "Hf 1.83 -1.83 1.32", "Hf -1.68 1.71 -1.74"]}, "Bader_charges_and_volumes_in_r²SCAN": "Zr +1.87 e and 11.1 Å³; the perfect host's Hf +2.81 e and 9.4 Å³; the perfect host's O -1.53 e and 13.1 Å³; the perfect host's Si +3.32 e and 2.8 Å³", "elastic_dipole_eV": {"r²SCAN": [23.4, 31.2, 9.9, 6.0, -0.2, -0.5], "HSE06": [22.4, 31.3, 9.8, 6.2, 0.0, -0.7], "PBEsol": [20.6, 28.3, 8.9, 6.1, -0.3, -0.3]}, "relaxation_volume_Å3": {"r²SCAN": 15.9, "HSE06": 16.1, "PBEsol": 14.8}, "relaxation_volume_with_the_Fermi_level_at_the_conduction_band_Å3": {"r²SCAN": 23.9, "HSE06": 24.0, "PBEsol": 22.1}}, "saddle": {"charge": 2, "net_spin_μB": 0, "structure_in_r²SCAN": {"point_group_within_0.1_Å": "2", "in_words": "One Zr lies between the sites, with 6 O at 2.13 to 2.19 Å, 2 Si at 2.65 Å and 2 Hf at 2.76 Å. The host's other largest moves are O by 0.45 Å and O by 0.44 Å. The largest moments, in μB, are -0.22 on Hf and 0.22 on Hf.", "nearest_atoms_Å": ["Zr 0.00 0.00 0.00", "O -2.08 -0.39 0.26", "O 2.08 -0.40 -0.27", "O 0.46 -1.43 1.55", "O -0.46 -1.43 -1.56", "O 0.45 1.80 1.17", "O -0.45 1.79 -1.18", "Si -1.90 -1.69 -0.75", "Si 1.90 -1.69 0.74", "Hf 1.83 1.92 -0.79", "Hf -1.83 1.92 0.78"]}, "Bader_charges_and_volumes_in_r²SCAN": "Zr +1.89 e and 11.0 Å³", "elastic_dipole_eV": {"r²SCAN": [34.7, 22.8, 15.2, 0.0, 3.7, 0.0], "HSE06": [34.0, 21.0, 14.8, 0.0, 3.4, 0.0], "PBEsol": [31.6, 17.9, 13.0, 0.0, 3.4, 0.0]}, "relaxation_volume_Å3": {"r²SCAN": 17.5, "HSE06": 17.2, "PBEsol": 15.6}, "relaxation_volume_with_the_Fermi_level_at_the_conduction_band_Å3": {"r²SCAN": 25.5, "HSE06": 25.1, "PBEsol": 22.9}}, "hop": {"largest_moves_between_its_ends": "Zr by (-0.1, 0.0, 1.1) Å", "barrier_eV": {"r²SCAN": 0.24, "HSE06": 0.25, "PBEsol": 0.3}, "migration_dipole_eV": {"r²SCAN": [7.4, -4.5, 5.3, 0.0, 3.7, 0.0], "HSE06": [7.1, -5.9, 4.9, 0.0, 3.4, 0.0], "PBEsol": [7.1, -6.7, 4.0, 0.0, 3.4, 0.0]}, "migration_volume_Å3": {"r²SCAN": 1.6, "HSE06": 1.1, "PBEsol": 0.8}, "slopes_of_the_barrier": {"meV_per_%_of_biaxial_strain": {"(0 0 1)": {"r²SCAN": 4, "HSE06": 17, "PBEsol": 21}}, "meV_per_%_of_strain_under_uniaxial_stress": {"[1 0 0]": {"r²SCAN": -61, "HSE06": -60, "PBEsol": -63}, "[0 1 0]": {"r²SCAN": 65, "HSE06": 76, "PBEsol": 82}}}, "classical_rates_with_an_assumed_prefactor_of_1e13_per_s": {"at_400_°C": {"log10_of_hops_per_s": {"r²SCAN": 11.2, "HSE06": 11.1, "PBEsol": 10.7}, "factor_at_1_GPa_of_pressure": {"r²SCAN": 0.84, "HSE06": 0.89, "PBEsol": 0.92}, "range_of_the_methods_in_decades": 0.5}}}, "agreement_of_the_methods": "Each of the defect's volumes and slopes has 3 methods. Of the 8 that aren't close to zero, they agree on every sign, and their range is a median 10% of the largest size.", "series_in_r²SCAN": {"hydrostatic_pressure": {"volume_change_%": [-1.5, 0.0, 1.5], "pressure_GPa": [3.67, 0.0, -3.39], "lowest_form": {"mean_distance_from_Zr_to_its_5_nearest_O_Å": [2.171, 2.173, 2.175]}, "saddle": {"mean_distance_from_Zr_to_its_6_nearest_O_Å": [2.159, 2.163, 2.167]}, "barrier_eV": [0.273, 0.237, 0.203]}, "biaxial_strain_on_(0 0 1)": {"strain_%": [-2.0, -1.0, 0.0, 1.0, 2.0], "stress_GPa": [-9.27, -4.41, 0.0, 3.98, 7.53], "volume_change_per_unit_strain": 1.38, "lowest_form": {"mean_distance_from_Zr_to_its_5_nearest_O_Å": [2.168, 2.17, 2.173, 2.175, 2.177]}, "saddle": {"mean_distance_from_Zr_to_its_6_nearest_O_Å": [2.15, 2.157, 2.163, 2.17, 2.177]}, "barrier_eV": [0.247, 0.237, 0.237, 0.245, 0.264]}, "uniaxial_stress_along_[1 0 0]_unless_another_is_named": {"strain_%": [-1.0, 0.0, 1.0], "stress_GPa": [-4.13, 0.0, 3.83], "volume_change_per_unit_strain": 0.65, "lowest_form": {"direction": ["[1 0 0]", null, "[0 1 0]"], "mean_distance_from_Zr_to_its_5_nearest_O_Å": [2.17, 2.173, 2.173]}, "saddle": {"direction": ["[0 1 0]", null, "[1 0 0]"], "mean_distance_from_Zr_to_its_6_nearest_O_Å": [2.16, 2.163, 2.166]}, "barrier_eV": [0.212, 0.237, 0.224]}}, "run_times": ["r²SCAN relaxation and search for lower states of the perfect supercell, in the DFT code (180 atoms): 201 s on 16 vCPUs (AMD EPYC).", "r²SCAN relaxation and search for lower states, in the DFT code (181 atoms): 378 s on 16 vCPUs (AMD EPYC).", "r²SCAN relaxations and searches for lower states under strain of the perfect supercell, in the DFT code, 4 runs (180 atoms): 239 to 641 s each on 16 vCPUs (AMD EPYC).", "r²SCAN relaxations and searches for lower states under strain, in the DFT code (181 atoms): 4,110 s on 16 vCPUs (AMD EPYC).", "r²SCAN saddle search and search for lower states, in the DFT code (181 atoms): 1,406 s on 16 vCPUs (AMD EPYC).", "r²SCAN saddle searches and searches for lower states under strain, in the DFT code (181 atoms): 2,185 s on 16 vCPUs (AMD EPYC).", "HSE06 relaxation and search for lower states of the perfect supercell, in the DFT code (180 atoms): 38 s on one H200.", "HSE06 relaxation and search for lower states, in the DFT code (181 atoms): 72 s on one H100.", "HSE06 saddle search and search for lower states, in the DFT code (181 atoms): 76 s on one H100.", "PBEsol relaxation and search for lower states of the perfect supercell, in the DFT code (180 atoms): 111 s on 8 vCPUs (AMD EPYC).", "PBEsol relaxation and search for lower states, in the DFT code (181 atoms): 445 s on 8 vCPUs (Intel Xeon).", "PBEsol saddle search and search for lower states, in the DFT code (181 atoms): 483 s on 8 vCPUs (AMD EPYC)."]}